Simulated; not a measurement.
{"step": "Mo(NH2)(HI)I3* → Mo(NH2)I3* + HI*", "face": "β-Mo₂N(001)", "about": "Part of a network of reactions for the thermal atomic layer deposition of Mo2N on itself. The slab was cut from the crystal at rev-vdW-DF2's lattice (a = 4.244, c = 7.987 Å), and is 10.3 Å thick, with its lowest 67% of atoms held and Mo and N outermost. In rev-vdW-DF2 it had the lowest surface energy of 12 endings with the film's own formula, of 8 low-index faces that aren't polar, each in its smallest cell. In rev-vdW-DF2's tests of this slab with Cl, CO and an adatom, a finer k-mesh than the energies' moved an energy of adsorption by up to 0.03 eV (1.3%), a wider cell (where the site was the same) by 0.01 eV (0.4%), and more held layers by 0.01 eV (0.6%), where the percentages are of those energies' mean size. In rev-vdW-DF2 3.5% of the bulk crystal's phonon modes are imaginary, down to 125i cm⁻¹, so it may distort, though this slab didn't. By that functional's static energies this ending would take up more N wherever the film is stable, so a lone fragment here binds to a face that would probably be partly covered. Vibrations are taken on a rigid slab, so by the reduced mass the stretch of a bond to one of its N, other than H's, can be a quarter or more too low. The film is taken to be this form of the crystal, though it may grow in another, or be amorphous.", "method": "Plane-wave PAW DFT in our DFT code. rev-vdW-DF2 made the structures and vibrations, from starts that learned potentials proposed, and r²SCAN+rVV10, optB88-vdW and RPBE are single points on those structures. optB88-vdW is close kin to rev-vdW-DF2, so their agreement shows little, and RPBE has no dispersion, so it binds large fragments too weakly. A star marks what is adsorbed. Each fragment is alone in its cell on a clean face, where a film that grows is crowded and rough. Energies are electronic, with no zero-point energy unless they say so. The slab is Mo72N36, with its lowest 72 atoms held, in a cell of 1.08 nm² by 30 Å, with a dipole correction. Its k-mesh is 2×2 shifted for structures and 3×3 shifted for energies, which are extrapolated from a Gaussian smearing of 0.2 eV. Each energy had a search for lower electronic states. rev-vdW-DF2's also tested for a magnet, and the other methods have spin only where it found one. Wavenumbers are with the slab held still, so by the reduced mass the stretch of a bond to one of its atoms is too low, by up to about half where that atom is much the lighter. Reactants and products are each at their lowest found, and apart, from runs that aren't among those timed here. Atoms count as bonded within 1.22 times the sum of their covalent radii plus 0.1 Å, and hollows of different stacking aren't told apart.", "search": "The learned potential PET-MAD began 18 scans and 40 guesses with the bonds half made, and refined the lowest, which it also tried at 24 other places. Another learned potential climbed from 32 copies of the lowest tops. DFT tried 2 of the lowest paths, and a lower one may exist. Moves between sites and conformers are taken to be faster than the step. One calculator jumped between all these structures, which is the likely cause of any warning on its trajectory's energy.", "known_errors": ["Against 15 barriers of small molecules on Ru, Rh, Ir and NiAl, derived from measurements (three are those of functionals that match molecular beams, one of them RPBE), the mean absolute error was 0.41 eV (46% of the mean size) in rev-vdW-DF2, 0.50 (55%) in r²SCAN+rVV10, 0.35 (39%) in optB88-vdW and 0.16 (18%) in RPBE. On average rev-vdW-DF2 put the 7 from the gas 0.56 eV (77%) too low, the 5 splittings on the surface 0.29 eV (31%) too low and the 3 recombinations 0.28 eV (22%) too high. In rev-vdW-DF2, 29 differences between them of over 0.2 eV (0.87 on average) were 58% off, and 86% had the right sign. So rev-vdW-DF2 missed our pass mark (0.2 eV and 25%, with differences under 50% off and 85% right in sign). RPBE met it. Trends between faces are barely tested. No measured case had a halogen, a precursor or a large ligand, or was on Mo or a silicide.", "In all 26 whole reactions that were checked against tabulated enthalpies (of metal halides, carbonyls and RuO₄), all four methods put the way from the gaseous precursor to the film too far uphill, by a mean 1.6 to 1.9 eV a molecule (47% to 57% of the mean size). Their spread doesn't show this error, and how it's shared among the steps is unknown.", "A random 162 steps were searched again on PET-MAD alone, about three times as hard and from another seed. In rev-vdW-DF2 its top was over 0.1 eV lower (about 14% of a typical barrier) in 24, and that much higher in 11. Only 10 of the lower ones were converged saddles that lead to the products, and those were at most 0.5 eV lower.", "As a test of the program alone, VASP made r²SCAN+rVV10 single points on the same structures for 1099 steps of smaller fragments without spin. Its barriers differed from our DFT code's by a mean 0.004 eV (0.6% of their mean size), and by at most 0.03."], "outcome": "On the lowest proposed path DFT couldn't converge this step's saddle, so the barrier is only an estimate, which may be too high or too low. The top is no stationary point: DFT relaxed it with its reacting coordinates held where PET-MAD's path was highest, and with springs on any other bond within the adsorbate that was about to part. Its distances from the slab were held too, as a first relaxation slid away from that point or was otherwise unsound. ", "reaction_energy_eV": {"rev-vdW-DF2": -0.52, "r²SCAN+rVV10": -0.53, "optB88-vdW": -0.49, "RPBE": -0.14, "range": "0.39 eV, 93% of their mean size (0.04 eV without RPBE)", "signs": "agree"}, "in_rev-vdW-DF2": {"apart": {"Mo(NH2)(HI)I3*": "Mo to 4 Mo; I to 1 Mo (×3); N to 1 Mo", "Mo(NH2)I3*": "Mo to 3 Mo and 1 N; I to 1 Mo; I to 2 Mo (×2); N to 1 Mo", "HI*": "I to 2 Mo"}, "at_the_top": {"bonds_to_the_slab_Å": {"Mo1–Mo(s)": [2.82, 2.83, 2.92, 2.98], "I4–Mo(s)": [2.78], "I5–Mo(s)": [2.76], "I6–Mo(s)": [2.75], "N7–Mo(s)": [2.11]}, "own_bonds_Å": {"Mo1–H3": 1.93, "I2–H3": 1.79, "Mo1–I4": 2.89, "Mo1–I5": 2.82, "Mo1–I6": 2.86, "Mo1–N7": 2.12, "N7–H8": 1.03, "N7–H9": 1.03}, "bader_charge_e": -1.04, "bader_charges_e": {"Mo1": 0.75, "I2": -0.1, "H3": -0.14, "I4": -0.39, "I5": -0.36, "I6": -0.36, "N7": -1.16, "H8": 0.36, "H9": 0.36}, "work_function_eV": {"clean": 4.15, "with_it": 4.71}, "d_band_centre_of_the_bonded_atoms_when_clean_eV": -0.3, "moment_of_the_cell_μB": 1.04, "largest_move_of_a_slab_atom_Å": 0.18, "wavenumbers_cm-1": "37i 8 16 22 39 47 63 66 78 115 116 124 129 138 155 202 239 420 496 519 656 739 753 1137 1500 3323 3398", "structure_Å": "Mo1 0.00 0.00 1.78; I2 -0.19 0.51 5.35; H3 0.04 -0.16 3.71; I4 1.99 -2.00 2.42; I5 -2.02 -1.87 2.40; I6 1.95 2.02 2.33; N7 -1.49 1.50 1.95; H8 -2.35 1.19 2.42; H9 -1.18 2.37 2.38; Mo(s) -1.56 -1.47 -0.29; Mo(s) 1.41 1.47 -0.31; Mo(s) -1.49 1.43 -0.16; Mo(s) 1.34 -1.44 -0.23"}}, "doubts": ["Some of these results are doubtful; see the notes after them."], "notes_on_the_results": {"doubts": ["Mo(NH2)(HI)I3* had the program's warning on its electronic state: density in vacuum.", "Mo(NH2)I3* had the program's warning on its electronic state: density in vacuum.", "The top has a moment in r²SCAN+rVV10 that differs from rev-vdW-DF2's by over 2 μB, so that energy may include the slab's own magnetism."]}, "run_times": ["a search for a fragment's poses with the learned potential PET-MAD (117 atoms): 1,256 s on 16 vCPUs (AMD EPYC).", "a search for a step's saddles with the learned potential PET-MAD (117 atoms): 2,020 s on 16 vCPUs (AMD EPYC).", "rev-vdW-DF2 search for a saddle and its ends in our DFT code, with the learned potential PET-MAD choosing the steps, 2 runs (117 atoms): 3,206 to 15,185 s each on 16 vCPUs (AMD EPYC, Intel Xeon).", "rev-vdW-DF2 relaxation of a slab in our DFT code (108 atoms): 56 s on 16 vCPUs (AMD EPYC).", "rev-vdW-DF2 single point on a slab in our DFT code, with a search for lower electronic states, 2 runs (108 atoms): 44 to 733 s each on 16 vCPUs (AMD EPYC, Intel Xeon).", "r²SCAN+rVV10 single point on a slab in our DFT code, with a search for lower electronic states (108 atoms): 206 s on 16 vCPUs (AMD EPYC).", "optB88-vdW single point on a slab in our DFT code, with a search for lower electronic states (108 atoms): 107 s on 16 vCPUs (Intel Xeon).", "RPBE single point on a slab in our DFT code, with a search for lower electronic states (108 atoms): 61 s on 16 vCPUs (AMD EPYC).", "searches for saddles and their ends with a learned potential, and not DFT (117 atoms): 54 s on one shared H100.", "rev-vdW-DF2 relaxation of a held top in our DFT code, with the learned potential PET-MAD choosing the steps (117 atoms): 322 s on 16 vCPUs (AMD EPYC).", "rev-vdW-DF2 single point on a slab in our DFT code, with a search for lower electronic states (117 atoms): 412 s on 32 vCPUs (AMD EPYC).", "r²SCAN+rVV10 single point on a slab in our DFT code, with a search for lower electronic states (117 atoms): 755 s on 32 vCPUs (AMD EPYC).", "optB88-vdW single point on a slab in our DFT code, with a search for lower electronic states (117 atoms): 362 s on 32 vCPUs (AMD EPYC).", "RPBE single point on a slab in our DFT code, with a search for lower electronic states (117 atoms): 419 s on 32 vCPUs (AMD EPYC).", "rev-vdW-DF2 force constants of an adsorbate by finite differences in our DFT code, 2 runs (117 atoms): 1,151 to 2,492 s each on 16 vCPUs (AMD EPYC, Intel Xeon)."]}